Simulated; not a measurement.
{"series": "cyclo[C(C)CCHC(CC)CHCH]* → CCHC(CC)CHCHCC* on Ru(0001)", "what_changes": "the layer that covers the face", "about": "These values are gathered from the members' own records, and the series may have further members that aren't given here. A pair of members is compared in the methods that have both. The methods disagree on it if two put it in opposite orders, each by more than any stated margin, and it's otherwise too close to tell if one is within that margin. Signs are counted likewise. A percentage is null where the mean size is within the margin. Agreement between methods doesn't show that they're right.", "quantities": [{"quantity": "the top above the reactants, in eV", "methods_and_checks": ["Plane-wave PAW DFT. rev-vdW-DF2 made the structures and vibrations, from starts that learned potentials proposed, and r²SCAN+rVV10, optB88-vdW and RPBE are single points on those structures. optB88-vdW is close kin to rev-vdW-DF2, so their agreement shows little. RPBE has no dispersion, so it binds large fragments too weakly, to the slab and to each other. A star marks what is adsorbed. Energies are electronic, with no zero-point energy unless they say so. PET-MAD ran with D3 dispersion. A covered cell keeps its whole layer, and no barrier to getting through that is counted. Against 15 barriers of small molecules on Ru, Rh, Ir and NiAl, derived from measurements (three are those of functionals that match molecular beams, one of them RPBE), the mean absolute error was 0.41 eV (46% of the mean size) in rev-vdW-DF2, 0.50 (55%) in r²SCAN+rVV10, 0.35 (39%) in optB88-vdW and 0.16 (18%) in RPBE. On average rev-vdW-DF2 put the 7 from the gas 0.56 eV (77%) too low, the 5 splittings on the surface 0.29 eV (31%) too low and the 3 recombinations 0.28 eV (22%) too high. In rev-vdW-DF2, 29 differences between them of over 0.2 eV (0.87 on average) were 58% off, and 86% had the right sign. So rev-vdW-DF2 missed our pass mark (0.2 eV and 25%, with differences under 50% off and 85% right in sign). RPBE met it. Trends between faces are barely tested. No measured case had a halogen, a precursor or a large ligand, or was on Mo or a silicide. That check is of clean faces. Among spectators only two values were checked, water's binding among O on Ru and CO's barrier to burning among O on Rh (with 0.44 of a layer, against the measured 0.5), and the mean absolute error was 0.18 eV (20% of the mean size) in rev-vdW-DF2, 0.33 (37%) in r²SCAN+rVV10, 0.18 (21%) in optB88-vdW and 0.27 (30%) in RPBE. These are too few for a pass."], "members": [{"member": "none", "rev-vdW-DF2": 1.07, "r²SCAN+rVV10": 1.14, "optB88-vdW": 0.95, "RPBE": 0.83}, {"member": "O*, 10 in the cell, or 9.8 a nm²", "note": "Its own record lists doubts. ", "rev-vdW-DF2": 1.25, "r²SCAN+rVV10": 1.28, "optB88-vdW": 1.17, "RPBE": 1.25}], "agreement": {"margin": 0.05, "all methods but RPBE": {"on_each_member's_sign": {"agree": 2, "disagree": 0}, "on_each_pair's_order": {"agree": 1, "disagree": 0}}, "all methods": {"on_each_member's_sign": {"agree": 2, "disagree": 0}, "on_each_pair's_order": {"agree": 1, "disagree": 0}}, "r²SCAN+rVV10 against rev-vdW-DF2": {"on_each_member's_sign": {"agree": 2, "disagree": 0}, "on_each_pair's_order": {"agree": 1, "disagree": 0}, "mean_difference": 0.05, "mean_absolute_difference_as_percent_of_the_mean_size": 4.3, "mean_absolute_difference_in_changes_between_members_as_percent_of_their_mean_size": 22.2}, "optB88-vdW against rev-vdW-DF2": {"on_each_member's_sign": {"agree": 2, "disagree": 0}, "on_each_pair's_order": {"agree": 1, "disagree": 0}, "mean_difference": -0.1, "mean_absolute_difference_as_percent_of_the_mean_size": 8.6, "mean_absolute_difference_in_changes_between_members_as_percent_of_their_mean_size": 22.2}, "RPBE against rev-vdW-DF2": {"on_each_member's_sign": {"agree": 2, "disagree": 0}, "on_each_pair's_order": {"agree": 1, "disagree": 0}, "mean_difference": -0.12, "mean_absolute_difference_as_percent_of_the_mean_size": 10.3, "mean_absolute_difference_in_changes_between_members_as_percent_of_their_mean_size": 133.3}}}]}